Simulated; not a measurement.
{"formula": "OsF6", "space_group": "Pnma", "property": "electric field gradients and quadrupole couplings", "method": {"name": "r²SCAN+rVV10", "program": "dft", "known_error": "These runs use the DFT code's usual PAW data, as the ground state did."}, "notes": ["The gradients are for atoms at rest. Vzz is the tensor's principal value of largest size. A coupling is the size of eQVzz/h, for the isotope's tabulated quadrupole moment Q (Stone, IAEA, INDC(NDS)-0833, 2021). A site's number counts its element's sites in the structure's order.", "Spin–orbit coupling is left out, which can move the gradients at and beside Os. In our tests it moved some heavy elements' by next to nothing, and Bi's in Bi₂Se₃ by over half.", "We haven't compared a gradient at Os with measurement, so the known error doesn't cover it.", "The gradient at Os depends on how its open d shell is filled, which spin–orbit coupling, left out here, can change. In our tests on four salts of Fe with nearly degenerate d orbitals, the splittings were mostly 1.6 to 3 times too large.", "The remaining notes are on the crystal's structure and ground state.", "Without a U, the gap in r²SCAN+rVV10 of a compound with moments on an open d shell can be several times too narrow.", "The magnetic orders were compared without spin–orbit coupling, which is strong on Os, and can change which is lowest.", "r²SCAN+rVV10 can choose the wrong magnetic order, or give one to a crystal that really has none."], "caution": "The crystal's structure or ground state is in some doubt; see the notes after the results.", "values": {"sites": {"Os": {"Vzz_1e21_V_per_m2": -32.5, "asymmetry": 0.71, "Vzz_axis": "at 87° to its shortest bond (to F)", "isotope": "189Os", "quadrupole_coupling_size_MHz": 676, "highest_NQR_line_MHz": 365}, "F1": {"Vzz_1e21_V_per_m2": 12.5, "asymmetry": 0.37}, "F2": {"Vzz_1e21_V_per_m2": 12.4, "asymmetry": 0.35}, "F3": {"Vzz_1e21_V_per_m2": 11.8, "asymmetry": 0.59}, "F4": {"Vzz_1e21_V_per_m2": 11.8, "asymmetry": 0.55}}}, "structure": {"cell": {"a": 9.132, "b": 8.38, "c": 4.82}, "sites": [["Os", "4c", 0.1275, 0.25, 0.0869], ["F", "4c", 0.0079, 0.25, 0.7777], ["F", "4c", 0.247, 0.25, 0.3967], ["F", "8d", 0.0117, 0.0947, 0.242], ["F", "8d", 0.2437, 0.0948, 0.9334]], "relaxed_in": "r²SCAN+rVV10", "starting_structure": "a measured one from the Crystallography Open Database"}, "ground_state": {"method": "r²SCAN+rVV10", "program": "dft", "energy_above_hull_meV_per_atom": 0, "magnetic_order": "antiferromagnetic", "kind_of_order_is_decided_in_this_method": false}, "notes_on_the_results": {"notes": ["By Löwdin's projections in the DFT code, Os's d orbitals hold 5.19 electrons, and dxy + dx²−y² − (dxz + dyz)/2 − dz² is −0.39, with z along the axis of Vzz. These counts move charge from anions to cations, so they compare only between sites with like neighbours, and to about 0.03 electron. A positive imbalance makes Vzz more positive, but uneven p orbitals, which aren't counted, often outweigh it.", "The gradients are those of the magnetic state, whose order, uneven filling of the orbitals or slight distortion can give a site a gradient or an asymmetry that the structure's symmetry forbids. Where it makes a site's atoms differ, the largest is given. Vzz runs from +10.8 to +11.8 at F3 and from +10.8 to +11.8 at F4. An NQR line leaves out the hyperfine field of that order, which would split it.", "The remaining notes are on the crystal's structure and ground state.", "Its volume ends 7% smaller than in the measured structure from which it began. The calculation leaves out thermal and zero-point expansion.", "In its magnetic order, a distortion shifts atoms by up to 0.03 Å, which is averaged out in the structure that is given.", "The ground state's band edges weren't searched for again with spin–orbit coupling, so its gap with that may be too wide."]}, "run_times": {"this_property": ["r²SCAN+rVV10 single point with electric field gradients (56 atoms, 120 k-points, spin-polarised): 4.5 min on 16 vCPUs (Intel Xeon).", "r²SCAN+rVV10 single point (56 atoms, 120 k-points, spin-polarised): 2.2 min on 16 vCPUs (AMD EPYC).", "Together these used 1.8 vCPU-hours."]}}